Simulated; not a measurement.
{"formula": "KNaS", "space_group": "Pnma", "property": "point defect", "of": {"defect": "F on S's site"}, "method": {"name": "r²SCAN supercell at one k-point, searched from several starting structures in PBEsol, corrected for its size, and set against HSE06's band edges", "program": "VASP 6.6.1, with our DFT code for the band edges and the permittivity, and pydefect 0.10.1 for the correction"}, "notes": ["Charges from +1 to −1 were calculated, in a supercell of 48 atoms whose images lie 11.4 Å apart. There, at one mean-value k-point, away from Γ, VASP relaxed twelve defect structures with PBEsol, and then, with r²SCAN, the best at each charge that the defect held. A relaxation stops, often at its first step in the second functional, once it is predicted to gain under 4 meV more in the first or 8 meV in the second, and that gain is counted. One that runs out of steps may have up to 50 meV left. The size correction (after Kumagai and Oba) uses a static permittivity of 7.4 to 8.1 by axis.", "Aligned by the mean electrostatic potential, HSE06's valence-band top lies 0.43 eV below r²SCAN's, and its conduction-band bottom 0.04 eV below r²SCAN's, whose gap is 3.23 eV with the supercell's settings. Unless it is said below, a deep level stays put while those edges move, so its depth changes by that edge's shift.", "The remaining notes are on the crystal's structure and ground state.", "The gap in r²SCAN is typically 20 to 30% too narrow, by our tests."], "caution": "Some of these results are doubtful; see the notes after them.", "structure": {"cell": {"a": 7.783, "b": 4.632, "c": 8.297}, "sites": [["K", "4c", 0.0121, 0.25, 0.1845], ["Na", "4c", 0.146, 0.25, 0.5757], ["S", "4c", 0.282, 0.25, 0.8953]], "relaxed_in": "r²SCAN", "starting_structure": "a calculated one from the Materials Project"}, "values": {"host_band_gap_eV": 3.62, "stable_charges": [1, 0], "transition_levels": [{"charges": "+1/0", "above_valence_band_eV": 2.89, "below_conduction_band_eV": 0.72}], "formation_energy_with_fermi_level_at_valence_band_top_eV": {"+1": -1.58, "0": 1.31, "-1": 5.19}, "formation_energy_with_fermi_level_in_mid_gap_eV": 0.22, "growth_for_these_energies": {"favours_the_defect": "most", "chemical_potentials_from_elements_at_0_K_eV": {"F": -5.86, "S": -3.84}, "in_equilibrium_with": ["elemental K", "solid NaF from the Materials Project"]}, "unpaired_electrons": {"+1": 0, "0": 1}, "capture_of_a_carrier": {"charge_before": 0, "captures": "hole", "zero_phonon_line_eV": 2.89, "relaxation_energy_eV": 0.81, "mean_phonon_energy_meV": 26, "huang_rhys_factor": 31.1, "classical_barrier_to_nonradiative_capture_eV": 1.34, "emission_peak_if_radiative_eV": 2.08, "emission_width_at_300_K_eV": 0.5}}, "ground_state": {"method": "r²SCAN", "program": "our DFT code", "energy_above_hull_meV_per_atom": 0, "magnetic_order": "none"}, "notes_on_the_results": {"notes": ["No negative state was found to be stable in the gap (though the crossing (0/−1) lies only 0.27 eV inside the conduction band).", "At a charge of +1, it has 3 Na at 2.31 to 2.34 Å and 2 K at 2.85 to 2.93 Å, where S had 4 Na at 2.81 to 2.86 Å and 5 K at 3.19 to 3.32 Å (of which 4 K are now 3.87 to 4.14 Å away and 1 Na is now 4.28 Å away), and lies 1.1 Å off the site. At a charge of 0, with one unpaired electron and 70% of the atoms' spin on five K, one Na and one F, it has 3 Na at 2.22 to 2.29 Å and 2 K at 2.56 to 2.72 Å, where S had 4 Na at 2.81 to 2.86 Å and 5 K at 3.19 to 3.32 Å (of which 4 K are now 4.08 to 4.33 Å away and 1 Na is now 4.47 Å away), and lies 1.5 Å off the site.", "At a charge of −1 it or the atoms near it can rearrange, but the best such structure that was found misses being stable by 0.27 eV where it comes nearest: it has 2 Na at 2.15 to 2.33 Å and 3 K at 2.51 to 2.73 Å, where S had 4 Na at 2.81 to 2.86 Å and 5 K at 3.19 to 3.32 Å (of which 3 K are now 4.28 to 5.53 Å away and 2 Na are now 4.13 Å away), and lies 2.2 Å off the site.", "At a charge of 0 the defect can capture a hole from the valence-band top, which frees 2.89 eV. The atoms then move, by 2.8 amu^½ Å in mass-weighted distance, and give 0.81 eV to phonons, so the emission peaks at 2.08 eV. Of that relaxation, 0.34 eV is the correction for the cell's size, mostly for the ions' polarisation beyond it. The motion and its forces are only those within the cell. By the forces that set off that motion, the phonons' mean energy is 26 meV, and so the Huang–Rhys factor is 31. That makes the band 0.34 eV wide at half its height in the cold, and 0.50 eV at 300 K. The two states' parabolas cross 1.3 eV up, which is the classical barrier to capture without light. Any error in HSE06's gap passes into these energies. Stiff modes rule the phonons' mean energy, so the Huang–Rhys factor is a lower bound. The hole is taken from its band's edge, though by this method it first traps itself in this crystal, by 0.27 eV, which would lower the zero-phonon line by as much. In our tests in GaN, this method's emission peaks were 0.15 to 0.9 eV too low.", "F₂ is taken as no richer than at 1000 K and 1 bar, and all else is at 0 K. With the Fermi level less than 1.58 eV above the valence-band top its energy is below zero, so it would form until it had pushed the Fermi level back.", "Only the nearest neighbours are listed, so longer bonds may be left out. HSE06 often makes so wide a gap too narrow, by a few tenths of an eV or, in the widest, by over 2 eV, so levels may lie further from one edge or both than is given, and one just inside the true gap may be missed. The edges' error also passes into the formation energies of charged states, and of those with a shallow or localised carrier."], "on_the_method": {"known_error": "Twenty donors' levels were 0.15 eV from measured ones on average, but the seven deeper than 0.1 eV were 0.4 off and the worst 1.4; formation energies were 0.5 eV off for Schottky and Frenkel pairs, nearly all in halides, and a like calculation of neutral oxygen vacancies was 0.8 eV off."}}, "run_times": {"this_property": ["Our DFT code, r²SCAN single point (12 atoms, 45 k-points): 6 s on 4 vCPUs (Intel Xeon Platinum 8488C).", "Our DFT code, HSE06 single point (12 atoms, 16 k-points): 25 s on 16 vCPUs (Intel Xeon).", "Our DFT code, r²SCAN single point with band energies (12 atoms, 72 k-points, bands at 4 k-points): 12 s on 4 vCPUs (Intel Xeon).", "Our DFT code, r²SCAN DFPT Γ-point phonons, permittivity and Born charges with their ground state (12 atoms, 45 k-points, further k-points of its own for the field's response): 42 s on 4 vCPUs (AMD EPYC 9R45).", "pydefect, finite-size charge corrections, 13 runs: 2 to 3 s each on 4 vCPUs, summing to 29 s.", "Its runs, timed or not, include those on the perfect crystal, and any on an element, but not those behind its hull of competing phases."]}}